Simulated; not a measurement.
{"formula": "Li6NBr3", "space_group": "Ibca", "property": "relaxed structure and formation energy", "method": {"name": "r²SCAN", "program": "dft", "known_error": "On compounds other than oxides and halides in our tests, it missed measured formation enthalpies by 0.06 eV per atom and volumes by 1.6% on average. Its competing phases and elements may have used any of our builds. Put on one zero, their energies agreed within 0.13 meV per atom in nine of ten, but about one magnetic run in fifty ended in another state."}, "notes": ["A learned potential took the relaxation's first steps, and DFT finished it. No distortion of lower symmetry was looked for, except any that an order of spins or orbitals brings, so the crystal may be unstable against one.", "The hull is built from a list of measured and predicted phases of these elements, in the same method. Most of those were relaxed by a learned potential and then loosely by DFT, which in a few left the potential's cell as it was.", "A label such as Li1 counts that element's sites, in the structure's order.", "The formation energy is relative to bcc Li, N₂ molecules and solid Br₂.", "The gap in r²SCAN is typically 20 to 30% too narrow, by our tests."], "values": {"formation_energy_eV_per_atom": -1.236, "energy_above_hull_meV_per_atom": 8, "cohesive_energy_eV_per_atom": 3.06, "band_gap_eV": 2.9, "gap_is_direct": true, "least_direct_gap_eV": 2.9, "density_g_per_cm3": 2.65, "volume_Å3_per_atom": 18.52, "magnetic_order": "none", "dimensions_of_bonding": 3, "is_polar": false, "nearest_neighbours_Å": {"Li–N": 1.92, "Li–Br": 2.52}, "neighbours": {"Li1, Li2, Li3 and Li5": "1 N at 1.92 to 1.94 Å, 3 Br at 2.52 to 2.87 Å and 4 Li at 2.58 to 2.87 Å", "Li4 and Li6": "1 N at 1.92 to 1.93 Å, 3 Br at 2.52 to 2.79 Å and 2 Li at 2.59 to 2.62 Å [LiNBr₃, with angles of 88 to 143°]", "N1 and N2": "6 Li at 1.92 to 1.94 Å", "Br1, Br4 and Br5": "6 Li at 2.52 to 2.87 Å", "Br2": "6 Li (2 at 2.57, 2 at 2.74 and 2 at 2.87 Å)", "Br3": "6 Li (2 at 2.55, 2 at 2.72 and 2 at 2.74 Å)"}, "lowest_mixture_of_other_formulas": [{"formula": "Li5NBr2", "space_group": "Immm", "share_of_atoms": 0.8, "formation_energy_eV_per_atom": -1.119, "structure_is_from": "the Materials Project"}, {"formula": "LiBr", "space_group": "P6_3mc", "share_of_atoms": 0.2, "formation_energy_eV_per_atom": -1.743, "structure_is_from": "the Materials Project"}], "energy_above_that_mixture_meV_per_atom": 8}, "measured": ["Measured on Li6Br3N (Fm-3m): volume 17.59 Å³/atom (diffraction)."], "structure": {"cell": {"a": 11.409, "b": 11.508, "c": 22.569}, "sites": [["Li", "16f", 0.0649, 0.1058, 0.0578], ["Li", "16f", 0.1066, 0.1114, 0.4646], ["Li", "16f", 0.1123, 0.0667, 0.9465], ["Li", "16f", 0.1358, 0.142, 0.2191], ["Li", "16f", 0.1462, 0.1792, 0.8067], ["Li", "16f", 0.1839, 0.1442, 0.6934], ["N", "8a", 0, 0, 0], ["N", "8b", 0.25, 0.25, 0.25], ["Br", "8c", 0.4713, 0, 0.25], ["Br", "8d", 0.25, 0.2306, 0], ["Br", "8e", 0, 0.25, 0.1368], ["Br", "8e", 0, 0.25, 0.3857], ["Br", "16f", 0.231, 0.0102, 0.127]], "relaxed_in": "r²SCAN", "before_relaxation": {"source": "a calculated one from the Materials Project", "space_group": "Ibca", "cell": {"a": 11.375, "b": 11.463, "c": 22.506}, "sites": [["Li", "16f", 0.0663, 0.1059, 0.0579], ["Li", "16f", 0.1066, 0.1122, 0.4644], ["Li", "16f", 0.1122, 0.0671, 0.946], ["Li", "16f", 0.1347, 0.1417, 0.2196], ["Li", "16f", 0.1473, 0.1779, 0.8071], ["Li", "16f", 0.1822, 0.1442, 0.6935], ["N", "8a", 0, 0, 0], ["N", "8b", 0.25, 0.25, 0.25], ["Br", "8c", 0.4704, 0, 0.25], ["Br", "8d", 0.25, 0.2298, 0], ["Br", "8e", 0, 0.25, 0.137], ["Br", "8e", 0, 0.25, 0.3859], ["Br", "16f", 0.2306, 0.0103, 0.1274]]}}, "notes_on_the_results": {"notes": ["Through their 1 N and 3 Br, Li1 and Li4 to Li6 each share edges with 4 Li, and corners with 12 Li (Li–N/Br–Li 87 to 180°). Through its 1 N and 3 Br, Li2 shares edges with 3 Li, and corners with 14 Li (Li–N/Br–Li 90 to 180°). Through its 1 N and 3 Br, Li3 shares edges with 5 Li, and corners with 10 Li (Li–N/Br–Li 90 to 180°).", "The LiBr in the mixture lies 7 meV per atom below its usual form, which is in space group Fm-3m (COD 9008664).", "Another structure of this formula, one from the Materials Project in space group P2_1/c, lies 9 meV per atom above the crystal.", "The relaxed crystal is itself among the listed phases, one from the Materials Project, and the Materials Project or the COD lists a sample in its space group.", "No moments survive from a start with parallel spins.", "The band gap is direct, at Γ."]}, "run_times": {"relaxation_and_ground_state": ["The learned potential PET-MAD, first guess at the structure, which DFT may not use (80 atoms): 16 s on 4 vCPUs (AMD EPYC).", "r²SCAN single point, 2 runs (80 atoms): 18 s (9 k-points, spin-polarised) and 23 s (32 k-points) on 16 vCPUs (AMD EPYC).", "r²SCAN relaxation (80 atoms, 9 k-points, 4 steps): 16 s on 16 vCPUs (AMD EPYC).", "r²SCAN single point with band energies, 2 runs (80 atoms, 9 k-points): 18 s (bands at 9 k-points) and 35 s (bands at 30 k-points) on 16 vCPUs (AMD EPYC).", "Together these used 30 vCPU-minutes."]}}